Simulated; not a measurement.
{"formula": "NaMg2TcN4", "space_group": "Pmn2_1", "property": "electric field gradients and quadrupole couplings", "method": {"name": "r²SCAN", "program": "dft", "known_error": "In our tests on 74 crystals, 83 quadrupole couplings of various elements lay typically 10% from the measured ones, and within 25% four times in five, though small ones can be far off."}, "notes": ["The gradients are for atoms at rest. Vzz is the tensor's principal value of largest size. A coupling is the size of eQVzz/h, for the isotope's tabulated quadrupole moment Q (Stone, IAEA, INDC(NDS)-0833, 2021). A site's number counts its element's sites in the structure's order.", "The remaining notes are on the crystal's structure and ground state.", "The gap in r²SCAN is typically 20 to 30% too narrow, by our tests."], "caution": "Some of these results are doubtful; see the notes after them.", "structure": {"cell": {"a": 7.127, "b": 5.668, "c": 5.356}, "sites": [["Na", "2a", 0, 0.1695, 0], ["Mg", "4b", 0.2454, 0.3241, 0.4852], ["Tc", "2a", 0, 0.8123, 0.4762], ["N", "2a", 0, 0.1275, 0.5431], ["N", "2a", 0, 0.771, 0.1436], ["N", "4b", 0.2049, 0.6717, 0.6011]], "relaxed_in": "r²SCAN", "starting_structure": "a calculated one from the Alexandria database"}, "values": {"sites": {"Na": {"Vzz_1e21_V_per_m2": -0.81, "asymmetry": 0.23, "Vzz_axis": "along a", "isotope": "23Na", "quadrupole_coupling_size_MHz": 2.05, "highest_NQR_line_MHz": 1.03}, "Mg": {"Vzz_1e21_V_per_m2": -0.81, "asymmetry": 0.68, "isotope": "25Mg", "quadrupole_coupling_size_MHz": 3.9, "highest_NQR_line_MHz": 1.09}, "Tc": {"Vzz_1e21_V_per_m2": -5.66, "asymmetry": 0.06, "isotope": "99Tc", "quadrupole_coupling_size_MHz": 17.6, "highest_NQR_line_MHz": 2.94}, "N1": {"Vzz_1e21_V_per_m2": 0.73, "asymmetry": 0.38, "isotope": "14N", "quadrupole_coupling_size_MHz": 0.361, "highest_NQR_line_MHz": 0.304}, "N2": {"Vzz_1e21_V_per_m2": 0.64, "asymmetry": 0.12, "isotope": "14N", "quadrupole_coupling_size_MHz": 0.318, "highest_NQR_line_MHz": 0.248}, "N3": {"Vzz_1e21_V_per_m2": 0.46, "asymmetry": 0.96, "isotope": "14N", "quadrupole_coupling_size_MHz": 0.225, "highest_NQR_line_MHz": 0.223}}}, "ground_state": {"method": "r²SCAN", "program": "dft", "energy_above_hull_meV_per_atom": 0, "magnetic_order": "none"}, "notes_on_the_results": {"notes": ["Where the asymmetry is near 1, Vzz's sign and axis say little."]}, "run_times": {"this_property": ["r²SCAN single point with electric field gradients (16 atoms, 200 k-points): 45 s on 4 vCPUs (Intel Xeon)."]}}